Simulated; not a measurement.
{"formula": "CuFeAlO4", "space_group": "P2_1", "property": "relaxed structure and formation energy", "method": {"name": "r²SCAN+U (U = 3 eV on Cu and 2.5 eV on Fe)", "program": "dft", "known_error": "On oxides, oxysalts and halides of mono- and divalent Cu in our tests, each left out of the fit of its elements' energies, it missed measured formation enthalpies by 0.02 eV per atom on average. Its competing phases and elements may have used any of our builds. Put on one zero, their energies agreed within 0.13 meV per atom in nine of ten, but about one magnetic run in fifty ended in another state."}, "notes": ["A learned potential took the relaxation's first steps, and DFT finished it. No distortion of lower symmetry was looked for, except any that an order of spins or orbitals brings, so the crystal may be unstable against one.", "The hull is built from a list of measured and predicted phases of these elements, in the same method. Most of those were relaxed by a learned potential and then loosely by DFT, which in a few left the potential's cell as it was.", "The energies of the metals with a U, and of O₂, F₂ and Cl₂, each have a shift that is fitted to measured formation enthalpies.", "A label such as Cu1 counts that element's sites, in the structure's order.", "The formation energy is relative to Cu's fitted energy, Fe's fitted energy, fcc Al and O₂'s fitted energy.", "Our list of phases has no other structure of this formula, so none was compared.", "Its gap is called direct or indirect in the zone of the magnetic cell, which is twice as large as the crystal's primitive cell and folds its bands.", "In our tests on ten oxides and oxychlorides of divalent Cu, the gap in r²SCAN with a U missed measured ones by 0.4 eV on average, and was from 1.0 too narrow to 0.4 too wide.", "r²SCAN+U can choose the wrong magnetic order, or give one to a crystal that really has none.", "Where Cu is beyond divalent, the gap and the moments can be false: r²SCAN with a U gave both to LaCuO₃, whose films are paramagnetic metals (Wang et al., arXiv:2504.07369, 2025).", "With a U, an order of the d orbitals can distort a crystal far more than it really does."], "caution": "Some of these results are doubtful; see the notes after them.", "structure": {"cell": {"a": 5.736, "b": 8.401, "c": 5.776, "beta": 90.87}, "sites": [["Cu", "2a", 0.002, 0, 0.2526], ["Cu", "2a", 0.2479, 0.7442, 0.5013], ["Fe", "2a", 0.2481, 0.1211, 0.7526], ["Fe", "2a", 0.2586, 0.3762, 0.2438], ["Al", "2a", 0.2493, 0.7491, 0.0009], ["Al", "2a", 0.4975, 0.497, 0.7493], ["O", "2a", 0.0158, 0.7624, 0.7768], ["O", "2a", 0.0335, 0.7336, 0.2424], ["O", "2a", 0.2603, 0.4915, 0.5244], ["O", "2a", 0.2635, 0.5181, 0.9791], ["O", "2a", 0.2637, 0.9818, 0.0193], ["O", "2a", 0.2672, 0.0043, 0.4737], ["O", "2a", 0.4765, 0.7323, 0.7577], ["O", "2a", 0.4951, 0.767, 0.2247]], "relaxed_in": "r²SCAN+U (U = 3 eV on Cu and 2.5 eV on Fe)", "before_relaxation": {"source": "a calculated one from the Open Quantum Materials Database", "space_group": "P4_122", "cell": {"a": 5.748, "c": 8.376}, "sites": [["Cu", "4a", 0, 0.247, 0], ["Fe", "4c", 0.2534, 0.2534, 0.375], ["Al", "4b", 0.5, 0.2479, 0], ["O", "8d", 0.0265, 0.2627, 0.7368], ["O", "8d", 0.2632, 0.4806, 0.9841]]}}, "values": {"formation_energy_eV_per_atom": -2.014, "energy_above_hull_meV_per_atom": 40, "band_gap_eV": 1.88, "gap_is_direct": false, "least_direct_gap_eV": 1.92, "density_g_per_cm3": 5.02, "volume_Å3_per_atom": 9.94, "magnetic_order": "antiferromagnetic", "kind_of_order_is_decided_in_this_method": true, "net_moment_μB_per_formula_unit": 0.0, "dimensions_of_bonding": 3, "is_polar": true, "nearest_neighbours_Å": {"Fe–O": 1.84, "Al–O": 1.85, "Cu–O": 1.92}, "neighbours": {"Cu1 and Cu2": "6 O at 1.92 to 2.25 Å [CuO₆ octahedron, uneven bonds, angles 80 to 101°]", "Fe1 and Fe2": "4 O at 1.84 to 1.94 Å [FeO₄ tetrahedron]", "Al1 and Al2": "6 O at 1.85 to 1.98 Å [AlO₆ octahedron, angles 81 to 95°]", "O1, O3 and O6": "1 Fe at 1.84 to 1.89 Å, 1 Al at 1.85 to 1.88 Å and 2 Cu at 1.97 to 2.21 Å", "O2": "1 Fe at 1.87 Å, 1 Al at 1.88 Å and 2 Cu at 1.92 and 2.25 Å", "O4, O5, O7 and O8": "2 Al at 1.90 to 1.98 Å, 1 Fe at 1.92 to 1.94 Å and 1 Cu at 1.97 to 2.16 Å"}, "shortest_distances_of_other_pairs_Å": {"Cu–Al": 2.87, "Cu–Cu": 2.89, "Al–Al": 2.91, "Cu–Fe": 3.34, "Fe–Al": 3.34, "Fe–Fe": 3.5}, "lowest_mixture_of_other_formulas": [{"formula": "Al2O3", "space_group": "R-3c", "share_of_atoms": 0.357, "formation_energy_eV_per_atom": -3.397, "structure_is_from": "the Materials Project"}, {"formula": "Fe2O3", "space_group": "R-3c", "share_of_atoms": 0.357, "formation_energy_eV_per_atom": -1.703, "structure_is_from": "the Materials Project"}, {"formula": "CuO", "space_group": "C2/c", "share_of_atoms": 0.286, "formation_energy_eV_per_atom": -0.813, "structure_is_from": "the Materials Project"}], "energy_above_that_mixture_meV_per_atom": 40}, "notes_on_the_results": {"notes": ["The crystal's relaxation began in space group P4_122 with 28 atoms in the primitive cell, and didn't keep that symmetry.", "Through its 6 O, each Cu shares edges with 2 Cu and 4 Al, and corners with 6 Fe. Through its 4 O, each Fe shares corners with 6 Cu and 6 Al. Through its 6 O, each Al shares edges with 4 Cu and 2 Al, and corners with 6 Fe.", "Occupations of the d shells' natural orbitals, out of 1 for each spin, with U = 3 eV on Cu and 2.5 eV on Fe: Cu2, majority 1.00 × 3, 0.99 × 2 and minority 1.00 × 3, 0.99, 0.32; Cu1, majority 1.00 × 3, 0.99 × 2 and minority 1.00 × 3, 0.98, 0.34; Fe2, majority 1.00 × 2, 0.99 × 3 and minority 0.22, 0.21, 0.19, 0.13, 0.10; Fe1, majority 1.00 × 2, 0.99 × 3 and minority 0.21, 0.20, 0.19, 0.13, 0.10.", "The electrons with a U may settle in several states, and this is the lowest that a search found in this cell. The orbitals with a U have less symmetry than the starting structure, and the atoms were free to follow."]}, "run_times": {"relaxation_and_ground_state": ["The learned potential PET-OMat, first guess at the structure, which DFT may not use (28 atoms): 16 s on 4 vCPUs (AMD EPYC).", "r²SCAN+U single point, 15 runs (28 atoms): from 16 s (36 k-points, light settings) to 52 s (32 k-points, spin-polarised, light settings) on 4 vCPUs (AMD EPYC), summing to 8.3 min.", "r²SCAN+U single point, 46 runs (spin-polarised): from 15 s (28 atoms, 36 k-points, light settings) to 3.3 min (56 atoms, 96 k-points) on 16 vCPUs (AMD EPYC), summing to 26 min.", "r²SCAN+U search for the lowest filling of the orbitals, 3 runs (spin-polarised, light settings): from 83 s (56 atoms, 4 k-points) to 3.4 min (28 atoms, 8 k-points) on 4 vCPUs (AMD EPYC), summing to 6.4 min.", "r²SCAN+U relaxation, 6 runs (spin-polarised): from 21 s (28 atoms, 36 k-points, 6 steps) to 2.7 min (56 atoms, 16 k-points, 12 steps) on 16 vCPUs, summing to 6.8 min.", "r²SCAN+U single point with band energies, 4 runs (56 atoms, 96 k-points, spin-polarised): from 3.1 min (bands at 54 k-points) to 3.7 min (bands at 14 k-points) on 16 vCPUs (AMD EPYC), summing to 14 min.", "Together these used 13 vCPU-hours."]}}